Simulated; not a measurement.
{"formula": "Hf2N2S", "space_group": "Immm", "property": "point defect", "of": {"defect": "F on S's site"}, "method": {"name": "DD-RSH-CAM supercell at one k-point, with the atoms held where r²SCAN left them after a search in PBEsol, and corrected for its size", "program": "VASP 6.6.1, with our DFT code for the band gap and the permittivities, and pydefect 0.10.1 for the correction", "known_error": "Seventeen donors' levels were 0.19 eV from measured ones on average, but the six deeper than 0.1 eV were 0.4 off and the worst 1.7."}, "notes": ["Charges from +1 to −1 were calculated, in a supercell of 60 atoms whose images lie 10.7 Å apart. There, at one mean-value k-point, away from Γ, VASP relaxed twelve defect structures with PBEsol, and then, with r²SCAN, the best at each charge that the defect held. A relaxation stops, often at its first step in the second functional, once it is predicted to gain under 4 meV more in the first or 8 meV in the second, and that gain is counted. One that runs out of steps may have up to 50 meV left. The size correction (after Kumagai and Oba) uses a static permittivity of 11 to 45 by axis.", "VASP then ran DD-RSH-CAM on four of the defect's structures and on the perfect cell, with the atoms held. Those are the states that were stable in r²SCAN or might become so, and the hybrid hasn't tested any other charge. The valence-band top is the perfect cell's highest level, moved by r²SCAN's step from its k-point to the true top, and the gap of 3.5 eV is DD-RSH-CAM's by our DFT code. These values leave out spin–orbit coupling, which hardly changes the ground state's gap. DD-RSH-CAM's share of exact exchange falls from 100% at short range to 14% at long range, which is the inverse of the crystal's electronic permittivity, and is half way between at 0.4 Å. Where a band edge is made of d levels whose shell isn't full, DD-RSH-CAM's gap can be far too wide: by 1 to 3 eV in the monoxides from MnO to NiO (Liu et al., 2020, J. Phys.: Condens. Matter 32, 015502). In our tests it is 0.7 eV too wide in TiO₂, whose shell is empty, and in LiCoO₂, whose cobalt has no moment, it is 6.5 eV where HSE06 gives 4.2.", "Only the nearest neighbours are listed, so longer bonds may be left out.", "The remaining notes are on the crystal's structure and ground state.", "A real form can lie above another if it is made at high pressure or temperature. DFT can also misrank two forms, as r²SCAN puts rutile above anatase, and hcp Co above bcc.", "The gap in r²SCAN is typically 20 to 30% too narrow, by our tests."], "caution": "The crystal's structure or ground state is in some doubt; see the notes after the results.", "values": {"host_band_gap_eV": 3.52, "stable_charges": [1, 0, -1], "transition_levels": [{"charges": "+1/0", "above_valence_band_eV": 2.76, "below_conduction_band_eV": 0.76}, {"charges": "0/-1", "above_valence_band_eV": 3.08, "below_conduction_band_eV": 0.45}]}, "structure": {"cell": {"a": 3.504, "b": 4.13, "c": 11.454}, "sites": [["Hf", "4i", 0, 0, 0.174], ["N", "4j", 0.5, 0, 0.2786], ["S", "2b", 0, 0.5, 0.5]], "relaxed_in": "r²SCAN", "starting_structure": "a calculated one from the Materials Project"}, "ground_state": {"method": "r²SCAN", "program": "our DFT code", "energy_above_hull_meV_per_atom": 44, "magnetic_order": "none"}, "notes_on_the_results": {"notes": ["As the Fermi level rises through the gap, the defect's charge goes from +1 to 0, then −1. (+1/0) lies 2.76 eV above the valence-band top and 0.76 eV below the conduction-band bottom. (0/−1) lies 3.08 eV above the valence-band top and 0.45 eV below the conduction-band bottom.", "Counting from the valence-band top, the study from r²SCAN's energies, in HSE06's gap of 3.2 eV, has (+1/0) at 2.45 eV; (0/−1) at 2.82 eV. That puts (+1/0) 0.76 eV and (0/−1) 0.38 eV below HSE06's conduction-band bottom.", "At a charge of +1, it has 2 Hf at 2.22 Å and 2 N at 3.15 Å, where S had 4 Hf at 2.65 Å and 2 N at 3.19 Å (of which 2 Hf are now 3.28 Å away), and lies 0.7 Å off the site. At a charge of 0, with one unpaired electron and 64% of the atoms' spin on two Hf, it has 2 Hf at 2.17 Å and 2 N at 3.14 Å, where S had 4 Hf at 2.65 Å and 2 N at 3.19 Å (of which 2 Hf are now 3.30 Å away), and lies 0.8 Å off the site. At a charge of −1, it has 2 Hf at 2.14 Å and 2 N at 3.14 Å, where S had 4 Hf at 2.65 Å and 2 N at 3.19 Å (of which 2 Hf are now 3.32 Å away), and lies 0.9 Å off the site.", "The remaining notes are on the crystal's structure and ground state.", "The crystal lies 44 meV per atom above another structure of this formula, one built by analogy with a form of Zr₂N₂S, in space group P6_3/mmc."]}, "run_times": {"this_property": ["Our DFT code, r²SCAN DFPT permittivity and Born charges with their ground state (5 atoms, 200 k-points, further k-points of its own for the field's response): 62 s on 4 vCPUs (AMD EPYC).", "Our DFT code, RPA@r²SCAN dielectric matrix at one q-point with its ground state (5 atoms, 9 k-points, 744 empty bands, 150 eV screening cutoff): 10 s on 4 vCPUs (AMD EPYC).", "Our DFT code, DD-RSH-CAM single point (5 atoms, 144 k-points): 21 s on 16 vCPUs (AMD EPYC).", "Our DFT code, DD-RSH-CAM's screened stand-in single point with band energies (5 atoms, 144 k-points, bands at 3 k-points): 43 s on 16 vCPUs (AMD EPYC).", "Our DFT code, r²SCAN single point (5 atoms, 144 k-points): 6 s on 4 vCPUs (AMD EPYC).", "Our DFT code, HSE06 single point with band energies (5 atoms, 144 k-points, bands at 3 k-points): 44 s on 16 vCPUs (AMD EPYC).", "Our DFT code, r²SCAN single point with band energies (5 atoms, 243 k-points, bands at 4 k-points): 6 s on 4 vCPUs (AMD EPYC).", "Our DFT code, r²SCAN DFPT Γ-point phonons, permittivity and Born charges with their ground state (5 atoms, 200 k-points, further k-points of its own for the field's response): 25 s on 16 vCPUs (AMD EPYC).", "pydefect, finite-size charge corrections, 18 runs: 2 to 7 s each on 4 vCPUs, summing to 51 s.", "Its runs, timed or not, include those on the perfect crystal, and the semilocal search for the defect's structures."]}}